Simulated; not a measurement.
{"formula": "AcNiReO6", "space_group": "P312", "property": "band gap", "method": {"name": "HSE06, without phonons or spin–orbit coupling, but for the values that name the coupling", "program": "dft", "known_error": "In our tests on 44 magnetic insulators of 3d metals, HSE06 missed the measured gap, mostly an edge of absorption, by 0.7 eV on average, and was usually too wide."}, "notes": ["The least direct gap is taken within one spin.", "HSE06's band edges were sought on its k-mesh, at points where the ground state's bands lie at or near their edges, and where its own levels pointed to a narrower gap. So a place that symmetry doesn't fix is usually taken from those bands, and is only rough.", "That is with the moments along c, and is only an estimate, since a magnet's band edges may be other states in the two methods.", "Coordinates of k are in the reciprocal axes of the conventional cell.", "The remaining notes are on the crystal's structure and ground state.", "r²SCAN+U can choose the wrong magnetic order, or give one to a crystal that really has none."], "caution": "The crystal's structure or ground state is in some doubt; see the notes after the results.", "values": {"band_gap_eV": 2.35, "gap_type": "indirect, but nearly direct", "valence_top_at": "near k = (0, 0, 0.08)", "conduction_bottom_at": "Γ", "least_direct_gap_eV": 2.37, "least_direct_gap_at": "Γ", "band_gap_with_spin_orbit_eV": 2.29, "sizes_of_the_largest_moments_within_atomic_spheres_μB": {"Ni": 1.69}}, "structure": {"cell": {"a": 5.235, "c": 5.256}, "sites": [["Ni", "1a", 0, 0, 0], ["Ac", "1d", "1/3", "2/3", 0.5], ["Re", "1e", "2/3", "1/3", 0], ["O", "6l", 0.3575, 0.0588, 0.7951]], "relaxed_in": "r²SCAN+U (U = 2.4 eV on Ni)", "starting_structure": "a calculated one from the Alexandria database"}, "ground_state": {"method": "r²SCAN+U", "program": "dft", "energy_above_hull_meV_per_atom": 40, "band_gap_eV": 1.44, "band_gap_with_spin_orbit_eV": 1.39, "magnetic_order": "ferromagnetic", "kind_of_order_is_decided_in_this_method": false}, "notes_on_the_results": {"notes": ["At their nearest, the two edges' k-points lie 0.10 Å⁻¹ apart.", "Both edges belong to the majority spin.", "The gap with spin–orbit coupling is HSE06's, less the 0.06 eV that the coupling takes from the gap in r²SCAN+U on this structure.", "The remaining notes are on the crystal's structure and ground state.", "The magnetic order is undecided, since the lowest states are too close to rank with confidence.", "The gap depends on the order: in r²SCAN+U and on the same k-points, another state, with opposed spins and no net moment, has a gap that is 0.08 eV wider."]}, "run_times": {"this_property": ["HSE06 single point with band energies (9 atoms, 4×4×4 k-mesh, bands at 3 k-points, spin-polarised): 81 s on 16 vCPUs (Intel Xeon)."]}}